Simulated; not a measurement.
{"formula": "Sc4Te5S", "space_group": "C2/m", "property": "lattice thermal conductivity", "of": {"temperature_K": 300}, "method": {"name": "the phonons' Boltzmann equation with three-phonon, four-phonon and isotope scattering but none by electrons, and wave-like tunnelling between branches, on forces from r²SCAN+rVV10", "program": "The DFT code, phono3py 4.13 and FourPhonon 1.3, with our own scripts for the force constants", "known_error": "In our test on six metals, against the lattice's part in published calculations that have the electrons' scattering, three came within 15% and three were about 2 to 4 times too high, and four carbides and nitrides that we checked for their high values were 4 to 9 times too high."}, "notes": ["The crystal is taken as perfectly ordered, and any mixing of its elements on one kind of site, as in a solid solution, would usually lower the conductivity, and greatly if their masses differ widely.", "The conductivity is a mean over directions, for the perfect lattice as it is at 0 K, whether or not that survives to this temperature.", "The force constants were fitted to the forces in 142 randomly displaced supercells, without the long-range forces of Born charges, which need a gap.", "The strongest bonds set the cubic forces' share, which says little of a loosely held atom.", "The carriers' medians are weighted by the heat that each mode carries, and that of the free path needn't be the product of the other two. These medians follow whichever modes still carry the heat, so more scattering can raise them.", "The carriers' speed along a direction is only its part that way, and the figures that name no direction are of the mean.", "Branches are counted from the lowest at each wavevector.", "The phonons' mesh has 918 wavevectors, and a listed mode's share of the heat is that of all its equivalent wavevectors together. The modes nearest Γ also stand for the longer waves that the mesh misses, so their shares, and those of the lowest frequencies, depend on the mesh.", "Tunnelling between branches is in the conductivity, and is left out of the shares of the heat and of the medians.", "An element's sites are numbered in the order in which the structure lists them.", "The heat capacity and the diffusivity too are the vibrations' alone.", "The supercells' electrons are smeared by 0.2 eV, which weakens any anomaly that comes from the Fermi surface.", "Wavevectors q are in the reciprocal axes of the conventional cell.", "The values leave out spin–orbit coupling."], "structure": {"cell": {"a": 17.528, "b": 3.977, "c": 8.124, "beta": 102.8}, "sites": [["Sc", "4i", 0.1618, 0, 0.5834], ["Sc", "4i", 0.4986, 0, 0.2582], ["Te", "2a", 0, 0, 0], ["Te", "4i", 0.3338, 0, 0.6741], ["Te", "4i", 0.3352, 0, 0.1658], ["S", "2c", 0, 0, 0.5]], "relaxed_in": "r²SCAN+rVV10", "starting_structure": "a calculated one from the Alexandria database"}, "values": {"conductivity_W_per_m_K": 2.5, "conductivity_by_axis_W_per_m_K": {"a": 2.2, "b": 3.6, "c": 1.7}, "isotopically_pure_conductivity_W_per_m_K": 2.5, "conductivity_in_100_nm_grains_W_per_m_K": 1.7, "conductivity_by_axis_within_one_100_nm_grain_W_per_m_K": {"a": 1.3, "b": 2.7, "c": 1.0}, "frequency_below_which_heat_is_carried_in_100_nm_grains_cm-1": {"50%": 52, "90%": 114}, "percent_of_heat_by_the_lowest_three_branches_in_100_nm_grains": 61, "lattice_thermal_diffusivity_mm2_per_s": 1.7, "isochoric_heat_capacity_MJ_per_m3_K": 1.43, "heat_carriers": {"median_free_path_nm": 27, "median_speed_km_per_s": 1.8, "median_lifetime_ps": 15, "percent_of_heat_capacity_that_carries_half_the_heat": 1.3}, "heat_carriers_along_the_best_direction": {"median_speed_km_per_s": 1.3, "median_lifetime_ps": 13, "percent_of_heat_capacity_that_carries_half_the_heat": 2.4}, "heat_carriers_along_the_worst_direction": {"median_speed_km_per_s": 1.4, "median_lifetime_ps": 24, "percent_of_heat_capacity_that_carries_half_the_heat": 0.26}, "frequency_below_which_heat_is_carried_cm-1": {"50%": 39, "90%": 83}, "percent_of_heat_by_frequency_cm-1": {"0 to 20": 21, "20 to 40": 29, "40 to 60": 21, "60 to 80": 18, "80 to 100": 3, "100 to 120": 2, "120 to 140": 1, "140 to 160": 1, "160 to 180": 1, "over 180": 4}, "percent_of_heat_by_branch": {"1": 25, "2": 26, "3": 21, "4": 7, "5": 6, "6": 3, "7 to 30": 13}, "modes_that_carry_the_most_heat": [{"branch": 2, "at": "q = (0, 1/17, 1/9)", "equivalent_wavevectors": 4, "frequency_cm-1": 16, "speed_km_per_s": 2.2, "lifetime_ps": 180, "percent_of_heat": 3.5}, {"branch": 2, "at": "q = (1/3, 0, 0)", "equivalent_wavevectors": 2, "frequency_cm-1": 15, "speed_km_per_s": 2.2, "lifetime_ps": 200, "percent_of_heat": 3.0}, {"branch": 1, "at": "q = (0, 1/17, 1/9)", "equivalent_wavevectors": 4, "frequency_cm-1": 15, "speed_km_per_s": 2.2, "lifetime_ps": 150, "percent_of_heat": 2.9}, {"branch": 1, "at": "q = (1/3, 0, 0)", "equivalent_wavevectors": 2, "frequency_cm-1": 14, "speed_km_per_s": 2.1, "lifetime_ps": 200, "percent_of_heat": 2.6}, {"branch": 1, "at": "q = (0, 0, 1/9)", "equivalent_wavevectors": 2, "frequency_cm-1": 10, "speed_km_per_s": 2.1, "lifetime_ps": 250, "percent_of_heat": 2.2}, {"branch": 3, "at": "q = (1/3, 1/17, 0)", "equivalent_wavevectors": 4, "frequency_cm-1": 32, "speed_km_per_s": 3.6, "lifetime_ps": 28, "percent_of_heat": 1.7}, {"branch": 1, "at": "q = (1/3, 1/17, 1/9)", "equivalent_wavevectors": 4, "frequency_cm-1": 22, "speed_km_per_s": 2.1, "lifetime_ps": 95, "percent_of_heat": 1.6}, {"branch": 3, "at": "q = (0, 1/17, 0)", "equivalent_wavevectors": 2, "frequency_cm-1": 19, "speed_km_per_s": 3.9, "lifetime_ps": 44, "percent_of_heat": 1.6}], "heat_capacity_weighted_anharmonic_linewidth_percent_of_frequency": 2.3, "cubic_forces_at_classical_thermal_displacements_percent_of_harmonic": 20, "four_phonon_percent_of_heat_carrying_phonons_scattering": 7, "tunnelling_percent_of_conductivity": 5}, "ground_state": {"method": "r²SCAN+rVV10", "program": "dft", "energy_above_hull_meV_per_atom": 108, "magnetic_order": "none"}, "notes_on_the_results": {"notes": ["In r²SCAN+rVV10 the crystal has no gap, or one of under 0.1 eV. Heat that electrons carry, which is most of a good metal's, is left out, and so is their scattering of phonons. In our test, InAs, InSb and black phosphorus, whose calculated gaps are under 0.1 eV, came within 13% of their measured conductivities. Cu, TiC and θ-TaN came within 15% of the lattice's part in published calculations that have that scattering, but W was 4 times as high. Al was about 2 to 3.5 times as high as published even without it. TiN, HfN, TaC and NbC, which were checked for their high values, were 4 to 9 times as high as published lattice parts.", "The conductivity would be 8% higher without four-phonon scattering, and unchanged in the relaxation-time approximation.", "Our own correction for the longest sound waves, which phono3py's mesh samples poorly, gives 11% of the conductivity.", "The grains' walls are taken to scatter every phonon. The conductivity in grains includes 0.12 W/(m K) of tunnelling, which was calculated again with the walls' scattering added to the modes' widths. The values by axis within one grain include tunnelling.", "Tunnelling isn't calculated again for the mean values without four-phonon scattering and with one isotope of each element, but is held at 0.12 W/(m K).", "By the fitted force constants, the lowest optical mode at Γ is 58 cm⁻¹, moving the atoms mostly along c, with 86% of its kinetic energy on Te (45% on Te2 and 41% on Te3) and 14% on Sc (14% on Sc1); and the lowest mode of the waves that double the cell, at q = (1, 0, 1/2), is 30 cm⁻¹, with 92% of its kinetic energy on Te (42% on Te1 and 26% on Te2). Under 40 cm⁻¹ the fit can be off by tens of cm⁻¹, and can hide a weak instability. A mode can be low because its atoms are heavy, so these shares needn't show which atom is held most loosely.", "A separate calculation of its harmonic spectrum, by frozen waves, found no imaginary mode at its own wavevectors."]}, "run_times": {"this_property": ["Drawing of randomly displaced supercells: 2 s on 4 vCPUs (AMD EPYC).", "r²SCAN+rVV10 single point, 146 runs: from 13 s (30 atoms, 18 k-points) to 74 s (50 atoms, 40 k-points) on 16 vCPUs (AMD EPYC), summing to 68 min.", "phono3py and FourPhonon, phonon Boltzmann transport with three-phonon scattering and randomly sampled four-phonon processes, after a fit of force constants to given forces (10 atoms, 918 three-phonon q-points): 5.7 min on 16 vCPUs (AMD EPYC).", "Together these used 20 vCPU-hours."]}}